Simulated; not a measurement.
{"formula": "GaPoBr", "space_group": "P2_1/c", "property": "point defect", "of": {"defect": "Br vacancy"}, "method": {"name": "HSE06 supercell at one k-point, with the atoms held where r²SCAN+rVV10 left them after a search in PBEsol, and corrected for its size", "program": "VASP 6.6.1, with our DFT code for the band gap and the permittivities, and pydefect 0.10.1 for the correction", "known_error": "Seven anion vacancies' levels were 0.5 eV from measured ones on average."}, "notes": ["Charges from +1 to −1 were calculated, in a supercell of 48 atoms whose images lie 11.0 Å apart. There, at one mean-value k-point, away from Γ, VASP relaxed five defect structures with PBEsol, and then, with r²SCAN+rVV10, the best at each charge that the defect held. A relaxation stops, often at its first step in the second functional, once it is predicted to gain under 4 meV more in the first or 8 meV in the second, and that gain is counted. One that runs out of steps may have up to 50 meV left. The size correction (after Kumagai and Oba) uses a static permittivity of 6.0 to 12.3 by axis.", "The remaining notes are on the crystal's structure and ground state.", "Nearly all the compounds of Po from which the hull is built are copies of like elements' compounds, so a missing competing phase is likelier than usual.", "Without spin–orbit coupling, the gap in r²SCAN+rVV10 of a compound of Pb, Bi or Po can be far wider than the real one, as it is in PbTe and Bi₂Te₃.", "With spin–orbit coupling a gap in r²SCAN+rVV10 is usually too narrow, so it needn't be nearer the real one than the gap without."], "caution": "Some of these results are doubtful; see the notes after them.", "structure": {"cell": {"a": 7.424, "b": 7.317, "c": 8.154, "beta": 117.71}, "sites": [["Ga", "4e", 0.0341, 0.1999, 0.3983], ["Po", "4e", 0.2063, 0.6379, 0.9322], ["Br", "4e", 0.3195, 0.1153, 0.0833]], "relaxed_in": "r²SCAN+rVV10", "starting_structure": "a guess, made by putting other elements into another crystal's structure, with its cell estimated from like compounds, by learned potentials and a fit to DFT's volumes"}, "values": {"host_band_gap_eV": 2.19, "stable_charges": [1, 0, -1], "transition_levels": [{"charges": "+1/0", "above_valence_band_eV": 1.26, "below_conduction_band_eV": 0.93}, {"charges": "0/-1", "above_valence_band_eV": 1.27, "below_conduction_band_eV": 0.93}]}, "ground_state": {"method": "r²SCAN+rVV10", "program": "our DFT code", "energy_above_hull_meV_per_atom": 20, "magnetic_order": "none"}, "notes_on_the_results": {"notes": ["VASP then ran HSE06 on three of the defect's structures and on the perfect cell, with the atoms held. Those are the states that were stable in r²SCAN or might become so, and the hybrid hasn't tested any other charge. The valence-band top is the perfect cell's highest level, moved by r²SCAN's step from its k-point to the true top, and the gap of 2.2 eV is HSE06's by our DFT code. These values leave out spin–orbit coupling, which narrows the ground state's gap by 0.56 eV.", "As the Fermi level rises through the gap, the defect's charge goes from +1 to 0, then −1. (+1/0) lies 1.26 eV above the valence-band top and 0.93 eV below the conduction-band bottom. (0/−1) lies 1.27 eV above the valence-band top and 0.93 eV below the conduction-band bottom.", "Counting from the valence-band top, the study from r²SCAN+rVV10's energies, in the same gap, has (+1/0) at 1.10 eV; (0/−1) at 1.23 eV.", "At a charge of +1, its nearest Ga (at first 2.37 Å away) moves about 0.95 Å outwards. At a charge of 0, with one unpaired electron and 42% of the atoms' spin on one Ga, its nearest Ga (at first 2.37 Å away) moves about 0.25 Å inwards. At a charge of −1, its nearest Ga (at first 2.37 Å away) moves about 0.9 Å inwards.", "The charge 0 is stable by only 0.01 eV, which is within this method's error, so it may not be stable at all.", "The remaining notes are on the crystal's structure and ground state.", "The crystal lies 20 meV per atom above another structure of this formula, one built by analogy with a form of GaTeCl, in space group Pnnm."]}, "run_times": {"this_property": ["Our DFT code, r²SCAN single point (12 atoms, 30 k-points): 18 s on 4 vCPUs (Intel Xeon).", "Our DFT code, r²SCAN single point (12 atoms, 5×5×5 k-mesh): 14 s on 16 vCPUs (Intel Xeon).", "Our DFT code, r²SCAN single point with band energies (12 atoms, 30 k-points, bands at 85 k-points): 25 s on 16 vCPUs (Intel Xeon).", "Our DFT code, r²SCAN single point with band energies, 3 runs (12 atoms): from 23 s (30 k-points, bands at 10 k-points) to 44 s (48 k-points, bands at 4 k-points) on 4 vCPUs (Intel Xeon), summing to 1.7 min.", "Our DFT code, HSE06 single point with band energies (12 atoms, 30 k-points, bands at 2 k-points): 3.3 min on 16 vCPUs (Intel Xeon).", "Our DFT code, r²SCAN DFPT Γ-point phonons, permittivity and Born charges with their ground state (12 atoms, 36 k-points, 360-point k-mesh for the field's response in a reduced basis): 26 min on 16 vCPUs (Intel Xeon).", "pydefect, finite-size charge corrections, 6 runs: 2 to 4 s each on 4 vCPUs, summing to 15 s.", "Its runs, timed or not, include those on the perfect crystal, and the semilocal search for the defect's structures."]}}